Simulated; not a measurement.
{"formula": "Rb2GeOSeS", "space_group": "C2/m", "property": "effective masses", "method": {"name": "r²SCAN+rVV10 without spin–orbit coupling or phonons, as the bare bands' conductivity masses, averaged over each edge's carriers at 300 K", "program": "The DFT code and BoltzTraP2 26.3.1", "known_error": "We have no test on bands as narrow as its holes', whose masses depend strongly on the functional, and whose real carriers often hop as small polarons, while in our tests the electrons' masses of 12 semiconductors were 8% off HSE06's."}, "notes": ["A carrier's mass is the harmonic mean over directions.", "The distance to the next band is the least at one k-point, among the states within 0.1 eV of the edge.", "Coordinates of k are in the reciprocal axes of the conventional cell.", "The remaining notes are on the crystal's structure and ground state.", "The gap in r²SCAN+rVV10 is typically 20 to 30% too narrow, by our tests."], "structure": {"cell": {"a": 14.156, "b": 6.716, "c": 9.652, "beta": 131.14}, "sites": [["Rb", "4i", 0.068, 0, 0.3002], ["Rb", "4i", 0.3201, 0, 0.2101], ["Ge", "4i", 0.3897, 0, 0.8289], ["O", "4g", 0, 0.3097, 0], ["Se", "4i", 0.2021, 0, 0.7636], ["S", "4i", 0.3829, 0, 0.5999]], "relaxed_in": "r²SCAN+rVV10", "starting_structure": "a calculated one from the Open Quantum Materials Database"}, "values": {"electron_mass_mₑ": 0.41, "electron_masses_by_direction_mₑ": {"at 11° from a": 0.32, "at 11° from the normal to the ab plane": 0.4, "along b": 0.62}, "electron_density_of_states_mass_mₑ": 0.41, "effective_density_of_conduction_states_at_300_K_per_cm3": 6.7e+18, "conduction_bottom_at": "Γ", "distance_to_the_next_conduction_band_eV": 1.44, "hole_mass_mₑ": 3.6, "hole_masses_by_direction_mₑ": {"along b": 2.0, "at 18° from c": 4.1, "at 18° from the normal to the bc plane": 9.2}, "hole_density_of_states_mass_mₑ": 4.8, "effective_density_of_valence_states_at_300_K_per_cm3": 2.7e+20, "valence_top_at": "zone-boundary point k = (1, 0, −0.5)", "distance_to_the_next_valence_band_eV": 0.0}, "ground_state": {"method": "r²SCAN+rVV10", "program": "dft", "energy_above_hull_meV_per_atom": 25, "magnetic_order": "none"}, "run_times": {"this_property": ["r²SCAN+rVV10 single point with band energies, 6 runs (12 atoms, 36 k-points): from 6 s (bands at 46 k-points) to 18 s (bands at 320 k-points) on 16 vCPUs, summing to 64 s.", "BoltzTraP2, band interpolation and Boltzmann transport (12 atoms, 7 bands, 671 irreducible k-points): 21 s on 4 vCPUs (AMD EPYC).", "Together these used 18 vCPU-minutes."]}}